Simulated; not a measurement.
{"formula": "Cs2UO2(P2O7)", "space_group": "Pmmn", "property": "point defect", "of": {"defect": "interstitial U"}, "method": {"name": "r²SCAN supercell at one k-point, searched from several starting structures in PBEsol, corrected for its size, and set against HSE06's band edges", "program": "VASP 6.6.1, with our DFT code for the band edges and the permittivity, and pydefect 0.10.1 for the correction"}, "notes": ["Charges from +6 to 0 were calculated, in a supercell of 112 atoms whose images lie 12.4 Å apart. There, at one mean-value k-point, away from Γ, VASP relaxed 25 defect structures with PBEsol, and then, with r²SCAN, the best at each charge that the defect held. A relaxation stops, often at its first step in the second functional, once it is predicted to gain under 4 meV more in the first or 8 meV in the second, and that gain is counted. One that runs out of steps may have up to 50 meV left. The size correction (after Kumagai and Oba) uses a static permittivity of 5.4 to 9.0 by axis.", "The band edges are HSE06's, by our DFT code, 4.4 eV apart. Aligned by the mean electrostatic potential, HSE06's valence-band top lies 0.84 eV below r²SCAN's, and its conduction-band bottom 0.99 eV above r²SCAN's, whose gap is 2.52 eV with the supercell's settings. These values leave out spin–orbit coupling, which narrows the ground state's gap by 0.21 eV. Unless it is said below, a deep level stays put while those edges move, so its depth changes by that edge's shift.", "Each charge's spin was chosen at a k-point that splits degenerate levels, and in PBEsol unless another came close there, so a higher one may be the true one. Only its likeliest places were calculated, so a lower one may have been missed. Only the nearest neighbours are listed, so longer bonds may be left out.", "The remaining notes are on the crystal's structure and ground state.", "Where empty 5f levels set the gap, that in r²SCAN can be far narrower than a hybrid functional's, and we haven't tested it against measurement.", "With spin–orbit coupling a gap in r²SCAN is usually too narrow, so it needn't be nearer the real one than the gap without."], "caution": "Some of these results are doubtful; see the notes after them.", "values": {"stable_charges": null, "transition_levels": null, "formation_energy_with_fermi_level_at_valence_band_top_eV": null, "formation_energy_with_fermi_level_in_mid_gap_eV": null}, "structure": {"origin_choice": 2, "cell": {"a": 12.691, "b": 12.835, "c": 6.192}, "sites": [["Cs", "4e", 0.25, 0.0737, 0.4832], ["Cs", "4f", 0.5719, 0.25, 0.4926], ["U", "4c", 0, 0, 0], ["P", "4e", 0.25, 0.6328, 0.9938], ["P", "4f", 0.1313, 0.25, 0.9879], ["O", "2a", 0.25, 0.25, 0.0862], ["O", "2b", 0.25, 0.75, 0.0909], ["O", "4e", 0.25, 0.6331, 0.754], ["O", "4f", 0.1325, 0.25, 0.7483], ["O", "8g", 0.0453, 0.0118, 0.7274], ["O", "8g", 0.0811, 0.1535, 0.0942], ["O", "8g", 0.1515, 0.5849, 0.1004]], "relaxed_in": "r²SCAN", "starting_structure": "a calculated one from the Materials Project"}, "ground_state": {"method": "r²SCAN", "program": "our DFT code", "energy_above_hull_meV_per_atom": 0, "magnetic_order": "none"}, "notes_on_the_results": {"notes": ["The defect's levels aren't settled, since at a charge of +1 and 0 a run didn't finish or didn't settle, and at a charge of +6 and +4 the whole cell rearranged. Started from the same rearrangement, the perfect supercell gains nothing that matters in PBEsol, so the rearrangement is the defect's own, and reaches too far for this cell.", "The study goes on without counting those runs of the defect, so none of the numbers below is settled. That leaves no calculated state at a charge of 0, though one there may be stable. It may lie far lower, so any formation energy below may be far too high, and any charge beyond those that were calculated is a guess. As the Fermi level rises through the gap, the defect's charge goes from +4 to +3, then +2, then +1, then 0. (+4/+3) lies 0.72 eV above the valence-band top and 3.63 eV below the conduction-band bottom. (+3/+2) lies 1.68 eV above the valence-band top and 2.67 eV below the conduction-band bottom. (+2/+1) lies 3.60 eV above the valence-band top and 0.75 eV below the conduction-band bottom. (+1/0) isn't settled: at a charge of 0, a state that holds its electron may be missing. It isn't known whether the defect can turn negative.", "At a charge of +4, with two unpaired electrons and 95% of the atoms' spin on one U, it has 9 O at 2.33 to 2.82 Å and 1 P at 2.84 Å, and one Cs atom has moved 0.9 Å away from it. At a charge of +3, with three unpaired electrons and 93% of the atoms' spin on two U, it has 4 O at 2.09 to 2.53 Å, and one Cs atom has moved 0.9 Å away from it. At a charge of +2, with four unpaired electrons and 93% of the atoms' spin on three U, it has 5 O at 2.15 to 2.53 Å, and one Cs atom has moved 0.9 Å away from it. At a charge of +1, with three unpaired electrons and 56% of the atoms' spin on one U, it has 4 O at 2.01 to 2.36 Å, and one P atom has moved 1.5 Å away from it.", "Formation energy, not settled: 3.21 eV with the Fermi level in mid-gap (−3.55 eV at the valence-band top and 6.56 eV or less at the conduction-band bottom), under the conditions of growth that favour the defect most, with a chemical potential, counted from the element at 0 K, of −6.23 eV for U, in equilibrium with solid CsUO₂(PO₄) from our own calculations and solid Cs₂U(PO₄)₂ (structure by analogy). Under the conditions that favour it least, it costs 4.56 eV more. Where the energy is below zero, the defect would form until it had moved the Fermi level.", "At a charge of +3 the defect can capture an electron from the conduction-band bottom, which frees 2.67 eV. Its luminescence isn't settled, since its levels aren't, so these numbers are only for information. The atoms then move, by 4.1 amu^½ Å in mass-weighted distance, and give 0.74 eV to phonons, so the emission peaks at 1.93 eV. Of that relaxation, 0.34 eV is the correction for the cell's size, mostly for the ions' polarisation beyond it. The motion and its forces are only those within the cell. By the forces that set off that motion, the phonons' mean energy is 57 meV, and so the Huang–Rhys factor is 13. That makes the band 0.48 eV wide at half its height in the cold, and 0.54 eV at 300 K. The two states' parabolas cross 1.3 eV up, which is the classical barrier to capture without light. Any error in HSE06's gap passes into these energies.", "At a charge of +6, +4, +2, +1 and 0 at least one starting structure didn't settle, or rearranged the whole cell, and is left out. Where U has a partly filled d or f shell, its levels are less sure, since r²SCAN misplaces such a shell. Much of the conduction-band bottom lies on U, whose 5f levels r²SCAN misplaces, so the defect's levels are less sure than usual.", "These further numbers aren't settled. States at a charge of +6 and +4 aren't counted, since the whole cell rearranged. If they are counted, then by r²SCAN's own states, at +6, +5, +4, +3, +2 and +1, (+6/+4) lies 0.22 eV above the valence-band top, and (+4/+2) lies 2.10 eV below the conduction-band bottom. The formation energy in mid-gap is then 3.05 eV, under the conditions of growth that favour the defect most.", "The remaining notes are on the crystal's structure and ground state.", "The ground state's band edges weren't searched for again with spin–orbit coupling, so its gap with that may be too wide."], "on_the_method": {"known_error": "This sort of defect wasn't checked systematically, but donors' levels deeper than 0.1 eV were 0.4 eV from measured ones on average, and anion vacancies' 0.6 eV; formation energies were 0.5 eV off for Schottky and Frenkel pairs, nearly all in halides, and a like calculation of neutral oxygen vacancies was 0.8 eV off."}}, "run_times": {"this_property": ["Our DFT code, r²SCAN single point (56 atoms, 12 k-points): 32 s on 4 vCPUs (AMD EPYC).", "Our DFT code, HSE06 single point with band energies (56 atoms, 6 k-points, bands at 1 k-point): 3.2 min on 32 vCPUs (AMD EPYC).", "Our DFT code, r²SCAN single point with band energies (56 atoms, 45 k-points, bands at 4 k-points): 20 s on 16 vCPUs (AMD EPYC).", "Our DFT code, r²SCAN DFPT Γ-point phonons, permittivity and Born charges with their ground state (56 atoms, 24 k-points, 96-point k-mesh for the field's response in a reduced basis): 73 min on 32 vCPUs (AMD EPYC).", "pydefect, finite-size charge corrections, 34 runs: 2 to 5 s each on 4 vCPUs, summing to 98 s.", "Its runs, timed or not, include those on the perfect crystal, and any on an element, but not those behind its hull of competing phases."]}}